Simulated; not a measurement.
{"formula": "Ba2BiIr3O12", "space_group": "C2/m", "property": "band gap", "method": {"name": "HSE06, without phonons or spin–orbit coupling", "program": "dft", "known_error": "In our tests HSE06 left no gap in two magnets that are measured to have one of about 1 eV or more."}, "notes": ["The calculation keeps the crystal's symmetry, so it could miss a gap that needs orbitals or charges to order, or atoms to pair.", "Spin–orbit coupling, which is left out, can open a gap in a partly filled 4d or 5d shell.", "An atomic sphere holds only a third to three quarters of a 4d or 5d ion's spin.", "The remaining notes are on the crystal's structure and ground state.", "Without a U, r²SCAN can turn an insulating oxide or halide with moments into a metal.", "The magnetic orders were compared without spin–orbit coupling, which is strong on Ir, and can change which is lowest.", "r²SCAN can give a metal moments that are too large, or that the real one lacks, and can choose the wrong order."], "caution": "The crystal's structure or ground state is in some doubt; see the notes after the results.", "structure": {"cell": {"a": 12.221, "b": 6.993, "c": 7.278, "beta": 125.68}, "sites": [["Ba", "4i", 0.3984, 0, 0.6557], ["Bi", "2a", 0, 0, 0], ["Ir", "2c", 0, 0, 0.5], ["Ir", "4e", 0.25, 0.25, 0], ["O", "4i", 0.1012, 0, 0.3664], ["O", "4i", 0.2228, 0, 0.077], ["O", "8j", 0.1091, 0.3051, 0.0277], ["O", "8j", 0.1167, 0.2142, 0.6792]], "relaxed_in": "r²SCAN", "starting_structure": "a calculated one from the Alexandria database"}, "values": {"band_gap_eV": 0.0, "sizes_of_the_largest_moments_within_atomic_spheres_μB": {"Ir": 0.86, "O": 0.24}}, "ground_state": {"method": "r²SCAN", "program": "dft", "energy_above_hull_meV_per_atom": 39, "band_gap_eV": 0.0, "band_gap_with_spin_orbit_eV": 0.0, "magnetic_order": "antiferromagnetic"}, "notes_on_the_results": {"notes": ["The bands touch, cross or nearly do, so any gap is under 0.05 eV.", "The band edges aren't followed once the gap has closed, so how far the bands overlap or have crossed is unknown.", "The remaining notes are on the crystal's structure and ground state.", "The crystal's relaxation began in space group R-3m with 18 atoms in the primitive cell, and didn't keep that symmetry.", "Against the structure on which the magnetic orders were first compared, the lowest one's relaxation strains the crystal by up to 2.6% and shifts atoms by up to 0.80 Å."]}, "run_times": {"this_property": ["HSE06 single point with band energies, 2 runs (36 atoms, 32 k-points, bands at 6 k-points, spin-polarised): 1.7 to 1.9 min each on 32 vCPUs (AMD EPYC).", "PBEsol+U single point, 5 runs (36 atoms, 9 k-points, spin-polarised): 16 to 31 s each on 4 vCPUs (AMD EPYC), summing to 1.9 min.", "PBEsol+U search for the lowest filling of the orbitals (36 atoms, 9 k-points, spin-polarised, light settings): 5.3 min on 4 vCPUs (AMD EPYC).", "Together these used 2.4 vCPU-hours."]}}